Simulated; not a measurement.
{"formula": "CsAgYBr5", "space_group": "C2/c", "property": "relaxed structure and formation energy", "method": {"name": "r²SCAN+rVV10", "program": "dft"}, "notes": ["A learned potential took the relaxation's first steps, and DFT finished it. No distortion of lower symmetry was looked for, except any that an order of spins or orbitals brings, so the crystal may be unstable against one.", "The hull is built from a list of measured and predicted phases of these elements, in the same method. Most of those were relaxed by a learned potential and then loosely by DFT, which in a few left the potential's cell as it was.", "In our tests the cohesive energies of 22 transition metals missed by 0.4 eV per atom on average, and a compound carries its elements' errors in proportion.", "A label such as Br1 counts that element's sites, in the structure's order.", "The formation energy is relative to bcc Cs, fcc Ag, hcp Y (ferromagnetic in r²SCAN+rVV10, unlike the real metal; the moments lower that metal by about 40 meV per Y atom) and solid Br₂.", "Our list of phases has no other structure of this formula, so none was compared.", "r²SCAN+rVV10 puts Cu's and Ag's filled d levels too high, so such a compound's gap is typically 1 to 2 eV too narrow, and can close."], "structure": {"cell": {"a": 9.064, "b": 12.689, "c": 10.452, "beta": 107.49}, "sites": [["Cs", "4e", 0, 0.3564, 0.25], ["Ag", "4e", 0, 0.6757, 0.25], ["Y", "4a", 0, 0, 0], ["Br", "4e", 0, 0.0757, 0.25], ["Br", "8f", 0.1078, 0.1993, 0.591], ["Br", "8f", 0.196, 0.4294, 0.9589]], "relaxed_in": "r²SCAN+rVV10", "before_relaxation": {"source": "a calculated one from the Alexandria database", "space_group": "C2/c", "cell": {"a": 9.514, "b": 13.209, "c": 10.804, "beta": 110.9}, "sites": [["Cs", "4e", 0, 0.3434, 0.25], ["Ag", "4e", 0, 0.6885, 0.25], ["Y", "4a", 0, 0, 0], ["Br", "4e", 0, 0.0646, 0.25], ["Br", "8f", 0.0976, 0.1971, 0.5878], ["Br", "8f", 0.1997, 0.437, 0.9352]]}}, "values": {"formation_energy_eV_per_atom": -1.678, "energy_above_hull_meV_per_atom": 56, "cohesive_energy_eV_per_atom": 3.64, "band_gap_eV": 3.31, "gap_is_direct": true, "least_direct_gap_eV": 3.31, "density_g_per_cm3": 4.22, "volume_Å3_per_atom": 35.83, "magnetic_order": "none", "dimensions_of_bonding": 3, "is_polar": false, "nearest_neighbours_Å": {"Ag–Br": 2.68, "Y–Br": 2.77, "Cs–Br": 3.51}, "neighbours": {"Cs": "9 Br at 3.51 to 4.06 Å and 1 Ag at 4.05 Å", "Ag": "4 Br (2 at 2.68 and 2 at 2.71 Å) [AgBr₄, with angles of 94, 108 and 121°]", "Y": "6 Br (2 at 2.77, 2 at 2.78 and 2 at 2.81 Å) [YBr₆ octahedron, angles 85 to 95°]", "Br1": "2 Y at 2.78 Å (140° apart) and 1 Cs at 3.56 Å", "Br2": "1 Ag at 2.68 Å, 1 Y at 2.77 Å and 2 Cs at 3.51 and 3.94 Å", "Br3": "1 Ag at 2.71 Å, 1 Y at 2.81 Å and 2 Cs at 3.60 and 4.06 Å"}, "lowest_mixture_of_other_formulas": [{"formula": "Cs3Y2Br9", "space_group": "R-3c", "share_of_atoms": 0.438, "formation_energy_eV_per_atom": -2.172, "structure_is_from": "the Materials Project"}, {"formula": "CsY2Br7", "space_group": "Pnma", "share_of_atoms": 0.312, "formation_energy_eV_per_atom": -2.16, "structure_is_by_analogy": true}, {"formula": "AgBr", "space_group": "Fm-3m", "share_of_atoms": 0.25, "formation_energy_eV_per_atom": -0.436, "structure_is_from": "the Materials Project"}], "energy_above_that_mixture_meV_per_atom": 56}, "notes_on_the_results": {"notes": ["Through its 4 Br, Ag shares corners with 4 Y. Through its 6 Br, Y shares corners with 4 Ag and 2 Y (Y–Br–Y 140°). That count leaves out Cs.", "No moments survive from a start with parallel spins.", "The band gap is direct, at Γ."], "on_the_method": {"known_error": "On compounds with a large volume per atom in our tests, it missed measured formation enthalpies by 0.06 eV per atom and volumes by 1.7% on average. Its competing phases and elements may have used any of our builds. Put on one zero, their energies agreed within 0.13 meV per atom in nine of ten, but about one magnetic run in fifty ended in another state."}}, "run_times": {"relaxation_and_ground_state": ["The learned potential PET-MAD, first guess at the structure, which DFT may not use (16 atoms): 16 s on 4 vCPUs (Intel Xeon).", "r²SCAN+rVV10 single point (16 atoms, 18 k-points, spin-polarised): 6 s on 16 vCPUs (AMD EPYC).", "r²SCAN+rVV10 relaxation, 2 runs (16 atoms): 7 s (84 k-points, 2 steps) and 17 s (18 k-points, 8 steps) on 16 vCPUs.", "r²SCAN+rVV10 single point with band energies (16 atoms, 18 k-points, bands at 52 k-points): 22 s on 16 vCPUs (Intel Xeon).", "r²SCAN+rVV10 single point with band energies (16 atoms, 18 k-points, bands at 5 k-points): 15 s on 4 vCPUs (Intel Xeon).", "Together these used 16 vCPU-minutes."]}}